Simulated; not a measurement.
{"title": "A matched pair for the selective deposition of Mo: Mo(NMe₂)₄, with no inhibitor, on TiN(100) and on Al₂O₃", "precursor": "Mo(NMe₂)₄ [tetrakis(dimethylamido)molybdenum]", "co-reactant": "H₂ [hydrogen]", "series": ["Selective deposition: each precursor, with no inhibitor, on two surfaces. The first is bare TiN(100), and the second is amorphous Al₂O₃ with 7.2 OH per nm²"], "method": "Plane-wave PAW DFT, on periodic slabs. Learned potentials quenched any glass and proposed the poses and paths, and r²SCAN+rVV10 refined the lowest, so it gives the structures, bond lengths and charges. The other functionals' energies are single points on those structures, with hybrids only where the slab has a gap. A lower pose or path may exist, and only a few sorts of first reaction were searched.", "known_errors": "Such calculations failed our test of whether they predict a measured selectivity. A kinetic rule, which we fixed beforehand, turned their energies into a call of growth on one surface, on the other, or with no selectivity. It was right for 22 of 50 published cases (44%), where always saying “no selectivity” is right for 25. Of the 25 selective cases it got 6 and had 3 backwards, and it called 9 of the other 25 selective. Where all the functionals agreed it was right for 19 of 38. On 24 further cases it got 11, as does that same guess. This tests the slabs, the energies and that rule together, and says nothing of any one energy's accuracy. The simpler comparisons of rates that are given here weren't tested themselves, and neither they nor the methods' agreement should be read as a forecast of whether or where a film grows. Each surface is one small, ideal patch, which is taken to stay as it is. A rate is that of the most reactive site that was found, however scarce, so a face with few such sites can seem as reactive as one with many. Steps, grain boundaries, dirt, later reactions, the precursor's decomposition in the gas and the growth of nuclei are left out, so a ratio of first steps' rates isn't a film's selectivity. This method's transition states missed our check against measurements: r²SCAN+rVV10 put 18 of 19, mostly of small molecules on silicon and metals, lower against the gas than experiments do, and was off by 0.38 eV on average (76% of their mean size, or 3.7 decades in a rate at 250 °C), and rev-vdW-DF2 by 0.30 eV (59%). A second check judged r²SCAN+rVV10's mean errors by pass marks that we fixed beforehand. Its measurements are mostly of small molecules, and its desorptions mostly of weakly bound ones, near 200 K. The 55 free-energy barriers to desorption from metals were 22% off, mostly too high, which passes, but is no better than guessing one value for all (rev-vdW-DF2 was 30% off, mostly too low, and misses). Without Au and Ag r²SCAN+rVV10's error is 32%, which would miss. The 31 on bare oxides and graphite were 18% off, which passes (rev-vdW-DF2 was 29% off, and misses). The 20 prefactors of desorption were 1.5 decades off, mostly too high, which only just passes, but is no better than guessing one value for all. The 16 free-energy barriers to a first reaction on metals were 26% off, mostly too low, which misses (rev-vdW-DF2 was 26% off, mostly too low, and misses). The 14 free-energy barriers to a layer's decomposition on metals were 51% off, mostly too high, which misses, and is no better than guessing one value for all (rev-vdW-DF2 was 50% off, and misses). The worst was four times too high, in a perfect layer that left its fragments no free site, and 3 more layers gave no value. The 10 chances that a precursor reacts at a collision were 4.2 decades off, too high in 8, which misses, and is no better than guessing one value for all (rev-vdW-DF2 was 4.0 decades off, too high in 8, and misses). About half of those references are our estimates from the dose that saturates a face, whereas the calculation is for its best site. The 12 chances that H₂ or CH₄ reacts at a collision with a metal were 1.6 decades off, too high in 12, which passes (rev-vdW-DF2 was 1.0 decades off, too high in 10, and passes). The 43 full layers' densities were 27% off, which misses. On metals the outcome was right for 42 of 43 molecules that react on heating, and 18 of 27 that leave whole, which misses. Another 5 of its slowest cases hadn't ended. No rate was checked for a precursor of Mo, Ru or Hf, on a native oxide, or for any precursor on a layer. The Al₂O₃ slab isn't in its lowest form. The values here count from the slab as it was prepared, unless they say otherwise.", "definitions": "Energies are electronic ones, in eV, with no zero-point term. A binding energy, a top and a reaction energy count from the surface and the molecule apart, and are negative where they lie lower. A reaction's top is its highest saddle, or what stands in for one, and its products may lie higher still. Its barrier is that top above the whole molecule's bound state, as it's given. No barrier was searched between that state and the gas or a path's start, so the desorption barrier is taken as the binding's size. A reaction's values are those of the site where its path was followed, and its product may lie lower at another. A table of the fastest reaction's rates takes each method's own fastest at each temperature. A star marks what is bound to the surface, and ·H a molecule or ligand that has taken up a hydrogen.", "rates": {"about": "Rates are by transition-state theory, from each named method's energies on r²SCAN+rVV10's structures, with a value for each temperature. The spread is the range of the methods' logarithms. rev-vdW-DF2 and optB88-vdW are close kin, so their agreement shows little. Gases are ideal, with their translation, rigid rotation, symmetry number and spin. Calculated vibrations are r²SCAN+rVV10's harmonic ones, of the whole molecule and of the surface's light atoms that it engages. A small imaginary one counts as real, and any under 50 cm⁻¹ is raised to that. Estimated vibrations come from a rule of ours, which turns a gas's rigid motions into soft vibrations and is fitted to calculated ones, so their prefactors are only typical ones. On 919 calculated states, most of them outside that fit, it misses the free energy's thermal part by 12% on average (about 13-fold in a rate at 280 °C), and by far more with bulky ligands, so it's shifted to match a like calculated state where there is one. Every site is taken to cover 0.2 nm², to match the calculated one, to ignore its neighbours and to trap each molecule that strikes it while it's empty. Desorption follows from that by detailed balance. “At once” marks a constant over kT/h, about 10¹³ s⁻¹, where this theory fails and no spread is given. A reaction's rate is how fast an unreacted site is converted for good, if that were its only reaction. A product can fall back until its by-product leaves, or until a further step uses it up, which is assumed to take a second. Only the time that a site spends unreacted is counted, so a rate can exceed that step's. An H atom that splits off an arriving molecule on a metal is assumed not to return. The rate includes the wait for a molecule, so it can't exceed the collisions, and methods that all reach that limit may still differ on the barrier. Tunnelling, other conformers and a weakly bound molecule's free gliding are left out, so the spread isn't the whole error. These are single steps on an ideal face, and not rates of growth.", "celsius": [150, 250, 350], "pressures_Pa": {"precursor": 10, "co-reactant": 100}}, "surfaces": {"TiN(100)": {"is": "bare TiN(100)", "work_function_eV": {"r²SCAN+rVV10": 2.79}}, "Al₂O₃": {"is": "amorphous Al₂O₃ with 7.2 OH per nm²", "note": "This is one patch of 1.1 nm² of one glass, whose sites differ from each other and from other patches'.", "slab's_band_edges_from_the_vacuum_eV": {"r²SCAN+rVV10": {"highest_filled": -6.72, "lowest_empty": -2.14}, "HSE06-D3(BJ)": {"highest_filled": -7.6, "lowest_empty": -1.92}}}}, "precursor_on_the_clean_surfaces": {"TiN(100)": {"cell": "1.16 nm², 104 atoms before the gas, 3×3 k-points and 510 eV", "doubts": ["Some of these results are doubtful; see the notes after them."], "whole_molecule": {"held_by": "1 bond between its Mo and the face's N and 3 bonds between its N and the face's Ti", "shortest_distances_Å": {"its Mo to the face's N": 2.13, "its N to the face's Ti": 2.14}, "its_most_stretched_bond": "Mo–N, by 17%", "bader_charge_of_the_bound_molecule_e": -0.8, "binding_energy_eV": {"r²SCAN+rVV10": -3.27, "rev-vdW-DF2": -2.51, "optB88-vdW": -2.83, "spread": "0.76 eV (23%)"}, "vibrations": "calculated", "desorption": {"log10_prefactor_per_second_at_250_C": 22.4, "log10_rate_constant_per_second": {"r²SCAN+rVV10": [-15.4, -8.1, -3.3], "rev-vdW-DF2": [-6.3, -0.8, 2.9], "optB88-vdW": [-10.1, -3.9, 0.3], "spread": [9.1, 7.3, 6.2]}}}, "fastest_reaction_by_r²SCAN+rVV10_at_250_C": {"equation": "Mo(NMe₂)₄ → C₈H₂₃MoN₄* + H*, by C–H scission, on the face's metal atoms", "doubts": ["Some of these results are doubtful; see the notes after them."], "sort": "scission of one of its C–H bonds on the face's metal atoms", "lengths_at_its_top_Å": {"C–H, parting": 1.37}, "bader_charge_of_the_gas's_atoms_at_its_end_e": -1.11, "barrier_eV": {"r²SCAN+rVV10": 0.31, "rev-vdW-DF2": 0.07, "optB88-vdW": 0.16, "spread": "0.24 eV (77%)"}, "top_eV": {"r²SCAN+rVV10": -2.96, "rev-vdW-DF2": -2.44, "optB88-vdW": -2.67, "spread": "0.52 eV (18%)"}, "reaction_energy_eV": {"r²SCAN+rVV10": -3.65, "rev-vdW-DF2": -3.09, "optB88-vdW": -3.36, "spread": "0.56 eV (15%)"}, "vibrations": "calculated", "log10_prefactor_per_second_at_250_C": 11.7, "notes_on_the_results": {"doubts": ["By r²SCAN+rVV10 at 250 °C its H could return within a second, so its rate holds only if that H is carried off.", "On its path the molecule comes near its periodic image, so the values include that contact."]}}, "log10_rate_of_the_fastest_reaction_per_site_per_second": {"r²SCAN+rVV10": [4.2, 4.1, 4.1], "rev-vdW-DF2": [4.2, 4.1, 4.1], "optB88-vdW": [4.2, 4.1, 4.1], "spread": [0.0, 0.0, 0.0]}, "other_reactions": [{"equation": "Mo(NMe₂)₄ → Mo(NMe₂)₃* + NMe₂*", "doubts": ["Some of these results are doubtful; see the notes after them."], "r²SCAN+rVV10": {"top_eV": -2.33, "reaction_energy_eV": -3.15}, "notes_on_the_results": {"doubts": ["At 250 °C its product mostly falls back.", "One of its bonds parts where no saddle was located, so its saddle is that of another stage.", "On its path the molecule comes near its periodic image, so the values include that contact."]}}], "notes_on_the_results": {"doubts": ["The bound molecule comes within 2.9 Å of its periodic image, so its energy includes that contact."]}}, "Al₂O₃": {"cell": "1.11 nm², 111 atoms before the gas, 1×1 k-points and 540 eV", "doubts": ["Some of these results are doubtful; see the notes after them."], "whole_molecule": {"held_by": "1 bond between its N and the face's Al and 2 hydrogen bonds between its N and the face's H", "shortest_distances_Å": {"its N to the face's Al": 1.99, "its N to the face's H": 2.12}, "its_most_stretched_bond": "Mo–N, by 12%", "bader_charge_of_the_bound_molecule_e": 0.02, "binding_energy_eV": {"r²SCAN+rVV10": -1.5, "rev-vdW-DF2": -1.16, "optB88-vdW": -1.55, "HSE06-D3(BJ)": -1.42, "ωB97M-V": -1.65, "spread": "0.49 eV (33%)"}, "vibrations": "calculated", "desorption": {"log10_prefactor_per_second_at_250_C": 21.9, "log10_rate_constant_per_second": {"r²SCAN+rVV10": [6.1, 9.2, 11.2], "rev-vdW-DF2": [10.1, 12.4, "at once"], "optB88-vdW": [5.5, 8.7, 10.8], "HSE06-D3(BJ)": [7.1, 9.9, 11.8], "ωB97M-V": [4.3, 7.6, 9.9], "spread": [5.8, 4.8, null]}}}, "fastest_reaction_by_r²SCAN+rVV10_at_250_C": {"equation": "O–H* + Mo(NMe₂)₄ → O–Mo(NMe₂)₃* + HNMe₂", "doubts": ["Some of these results are doubtful; see the notes after them."], "sort": "exchange of its NMe₂ with the face's O–H", "lengths_at_its_top_Å": {"O–H, parting": 1.26, "H–N, forming": 1.21, "Mo–O, forming": 2.44}, "barrier_eV": {"r²SCAN+rVV10": 0.35, "rev-vdW-DF2": 0.27, "optB88-vdW": 0.31, "HSE06-D3(BJ)": 0.39, "ωB97M-V": 0.52, "spread": "0.25 eV (71%)"}, "top_eV": {"r²SCAN+rVV10": -1.14, "rev-vdW-DF2": -0.9, "optB88-vdW": -1.23, "HSE06-D3(BJ)": -1.02, "ωB97M-V": -1.13, "spread": "0.33 eV (29%)"}, "reaction_energy_with_the_by_product_in_the_gas_eV": {"r²SCAN+rVV10": -0.84, "rev-vdW-DF2": -0.61, "optB88-vdW": -0.89, "HSE06-D3(BJ)": -0.81, "ωB97M-V": -0.85, "spread": "0.28 eV (33%)"}, "the_same_with_the_product_settled_to_a_lower_form_which_the_rates_do_not_use_eV": {"r²SCAN+rVV10": -1.86, "rev-vdW-DF2": -1.27, "optB88-vdW": -1.61, "HSE06-D3(BJ)": -1.78, "ωB97M-V": -1.92, "spread": "0.65 eV (35%)"}, "desorption_barrier_of_the_by_product_eV": {"r²SCAN+rVV10": 0.77, "rev-vdW-DF2": 0.44, "optB88-vdW": 0.55, "HSE06-D3(BJ)": 0.57, "spread": "0.33 eV (43%)"}, "vibrations": "calculated", "log10_prefactor_per_second_at_250_C": 12.6, "notes_on_the_results": {"doubts": ["Another proposed path, which might be lower, came to nothing in DFT.", "The total spin changes on its way, and that crossing wasn't calculated."]}}, "log10_rate_of_the_fastest_reaction_per_site_per_second": {"r²SCAN+rVV10": [4.2, 4.1, 3.8], "rev-vdW-DF2": [4.2, 3.5, 2.2], "optB88-vdW": [4.2, 4.1, 4.0], "HSE06-D3(BJ)": [4.2, 4.1, 3.2], "ωB97M-V": [4.2, 4.1, 3.8], "spread": [0.0, 0.6, 1.8]}, "other_reactions": [{"equation": "Mo(NMe₂)₄ → Mo(NMe₂)₃* + NMe₂*, with one of the face's OH pulled off it and onto the Mo in the product's settled form, so that the unit has no bond to the face", "doubts": ["Some of these results are doubtful; see the notes after them."], "r²SCAN+rVV10": {"top_eV": -0.01, "reaction_energy_eV": -0.67}, "notes_on_the_results": {"doubts": ["At 250 °C its product mostly falls back.", "One of its bonds parts where no saddle was located, so its saddle is that of another stage.", "Its product is a neutral MoC₆H₁₉N₃O with no bond to the face, which could desorb. That wasn't calculated, so its rate isn't that of anything's staying, and leaves out any escape before that product falls back.", "On its path the molecule comes near its periodic image, so the values include that contact.", "Its reaction energy is that of a lower form of the product, to which no way was calculated."]}}], "notes_on_the_results": {"doubts": ["D3's coefficients for Mo switch near these structures, by a step of about 0.13 eV for each such atom, so HSE06-D3(BJ)'s values are less sure.", "The single point of the bound molecule has a force of 0.38 eV/Å, where the run that made its structure had 0.02."]}}}, "co_reactant_on_the_clean_surface": {"TiN(100)": {"cell": "1.16 nm², 104 atoms before the gas, 3×3 k-points and 510 eV", "whole_molecule": {"held_by": "no bond or hydrogen bond, going by distances", "shortest_distances_Å": {"its H to the face's Ti": 2.24}, "bader_charge_of_the_bound_molecule_e": -0.02, "binding_energy_eV": {"r²SCAN+rVV10": -0.18, "rev-vdW-DF2": -0.12, "optB88-vdW": -0.13, "spread": "0.06 eV (33%)"}, "vibrations": "calculated", "desorption": {"log10_rate_constant_per_second": {"r²SCAN+rVV10": ["at once", "at once", "at once"], "rev-vdW-DF2": ["at once", "at once", "at once"], "optB88-vdW": ["at once", "at once", "at once"]}}}, "fastest_reaction_by_r²SCAN+rVV10_at_250_C": {"equation": "H₂ → H* + H*, on the face's metal atoms", "doubts": ["Some of these results are doubtful; see the notes after them."], "sort": "scission of its H–H bond on the face's metal atoms", "lengths_at_its_top_Å": {"H–H, parting": 1.4}, "bader_charge_of_the_gas's_atoms_at_its_end_e": -1.01, "barrier_eV": {"r²SCAN+rVV10": 1.18, "rev-vdW-DF2": 1.27, "optB88-vdW": 1.26, "spread": "0.09 eV (8%)"}, "top_eV": {"r²SCAN+rVV10": 1.01, "rev-vdW-DF2": 1.16, "optB88-vdW": 1.13, "spread": "0.15 eV (15%)"}, "reaction_energy_eV": {"r²SCAN+rVV10": 0.34, "rev-vdW-DF2": 0.64, "optB88-vdW": 0.52, "spread": "0.30 eV (88%)"}, "vibrations": "calculated", "log10_prefactor_per_second_at_250_C": 12.2, "notes_on_the_results": {"doubts": ["By r²SCAN+rVV10 at 250 °C its H could return within a second, so its rate holds only if that H is carried off."]}}, "log10_rate_of_the_fastest_reaction_per_site_per_second": {"r²SCAN+rVV10": [-7.3, -5.1, -3.6], "rev-vdW-DF2": [-9.1, -6.6, -4.8], "optB88-vdW": [-8.8, -6.3, -4.6], "spread": [1.8, 1.5, 1.2]}, "other_reactions": [{"equation": "H₂ → H* + H*, with one H going to the face's N", "r²SCAN+rVV10": {"top_eV": 0.68, "reaction_energy_eV": 0.59}, "notes_on_the_results": {"doubts": ["At 250 °C its product mostly falls back."]}}]}}, "co_reactant_on_what_the_precursor_leaves_at_250_C": {"Al₂O₃": {"the_fragment": "It's the product of O–H* + Mo(NMe₂)₄ → O–Mo(NMe₂)₃* + HNMe₂. The fragment is taken as given. By r²SCAN+rVV10 at 250 °C and 10 Pa it forms at 10^4.1 s⁻¹ for each site. That first reaction has doubts of its own. An atom that is called the face's may be the fragment's.", "cell": "1.11 nm², 138 atoms before the gas, 1×1 k-points and 540 eV", "doubts": ["Some of these results are doubtful; see the notes after them."], "whole_molecule": {"held_by": "no bond or hydrogen bond, going by distances", "shortest_distances_Å": {"its H to the face's O": 2.34}, "bader_charge_of_the_bound_molecule_e": 0.0, "binding_energy_eV": {"r²SCAN+rVV10": -0.1, "rev-vdW-DF2": -0.1, "optB88-vdW": -0.12, "HSE06-D3(BJ)": -0.13, "ωB97M-V": -0.11, "spread": "0.03 eV (30%)"}, "vibrations": "calculated", "desorption": {"log10_rate_constant_per_second": {"r²SCAN+rVV10": ["at once", "at once", "at once"], "rev-vdW-DF2": ["at once", "at once", "at once"], "optB88-vdW": ["at once", "at once", "at once"], "HSE06-D3(BJ)": ["at once", "at once", "at once"], "ωB97M-V": ["at once", "at once", "at once"]}}}, "fastest_reaction_by_r²SCAN+rVV10_at_250_C": {"equation": "Mo(NMe₂)₃* + H₂ → MoH(NMe₂)₂* + HNMe₂", "doubts": ["Some of these results are doubtful; see the notes after them."], "sort": "transfer of its hydrogen to the fragment's NMe₂", "lengths_at_its_top_Å": {"H–H, parting": 0.85, "H–N, forming": 1.74, "Mo–H, forming": 1.92}, "barrier_eV": {"r²SCAN+rVV10": 0.66, "rev-vdW-DF2": 0.69, "optB88-vdW": 0.74, "HSE06-D3(BJ)": 0.75, "ωB97M-V": 0.88, "spread": "0.22 eV (33%)"}, "top_eV": {"r²SCAN+rVV10": 0.56, "rev-vdW-DF2": 0.59, "optB88-vdW": 0.61, "HSE06-D3(BJ)": 0.63, "ωB97M-V": 0.77, "spread": "0.21 eV (37%)"}, "reaction_energy_with_the_by_product_in_the_gas_eV": {"r²SCAN+rVV10": 1.25, "rev-vdW-DF2": 1.27, "optB88-vdW": 1.42, "HSE06-D3(BJ)": 0.95, "ωB97M-V": 1.2, "spread": "0.47 eV (38%)"}, "the_same_with_the_product_settled_to_a_lower_form_which_the_rates_do_not_use_eV": {"r²SCAN+rVV10": 1.0, "rev-vdW-DF2": 1.0, "optB88-vdW": 1.17, "HSE06-D3(BJ)": 0.85, "ωB97M-V": 1.03, "spread": "0.32 eV (32%)"}, "desorption_barrier_of_the_by_product_eV": {"r²SCAN+rVV10": 1.56, "rev-vdW-DF2": 1.41, "optB88-vdW": 1.56, "HSE06-D3(BJ)": 1.46, "ωB97M-V": 1.6, "spread": "0.19 eV (12%)"}, "vibrations": "calculated", "log10_prefactor_per_second_at_250_C": 11.1, "notes_on_the_results": {"doubts": ["A stretch of its way has no located saddle, and a higher one may lie there."]}}, "log10_rate_of_the_fastest_reaction_per_site_per_second": {"r²SCAN+rVV10": [-6.4, -3.5, -1.9], "rev-vdW-DF2": [-6.6, -3.7, -2.1], "optB88-vdW": [-8.4, -5.1, -2.9], "HSE06-D3(BJ)": [-4.9, -3.3, -2.2], "ωB97M-V": [-6.6, -4.6, -3.3], "spread": [3.5, 1.8, 1.4]}, "notes_on_the_results": {"doubts": ["D3's coefficients for Mo switch near these structures, by a step of about 0.13 eV for each such atom, so HSE06-D3(BJ)'s values are less sure."]}}}, "comparison": {"about": "These are calculated steps on ideal slabs, and no forecast of whether or where a film grows, even where the methods agree. A rule that we built on such steps called 22 of 50 published cases of selective deposition rightly (44%), where always saying “no selectivity” gets 25. What follows comes from the same states as the rates above. The precursor's uptake is how often an empty site gains it for at least a second. Where the bound molecule stays that long, every collision is assumed to count, less any that a calculated saddle before that state turns back. Otherwise it's the collisions times the chance of its likeliest reaction that leaves its central atom there. It has a range where a product can fall back or carry that atom off, or where the whole molecule, if it ignored its neighbours, would fill most sites but leaves within a second, as the further step that uses that state up takes a second or no time. Where r²SCAN+rVV10 has a by-product leave within that second, its calculated exit is the further step, and gives no range.", "log10_of_the_precursor's_uptake_on_TiN(100)_over_that_on_Al₂O₃": {"r²SCAN+rVV10": [0.0, 0.0, 0.3], "rev-vdW-DF2": [0.0, 0.6, 1.9], "optB88-vdW": [0.0, 0.0, 0.1], "spread": [0.0, 0.6, 1.8]}, "at_250_C": "By r²SCAN+rVV10, on TiN(100) the precursor binds by 3.3 eV and stays, and is assumed to be taken up at every collision, which is an upper limit, as any barrier on its way in is left out. On Al₂O₃ the precursor is taken up by reacting (O–H* + Mo(NMe₂)₄ → O–Mo(NMe₂)₃* + HNMe₂), at about 10^4 s⁻¹. Its calculated uptake is within tenfold on the two by all 3 methods. It's over 1 s⁻¹ on both by all 3 methods."}, "run_times": {"about": "Measured hours of all the calculations that this pair draws on, most of which other records share. A card is a GPU.", "programs": ["dft", "dft", "PET-MAD-S 1.6.0", "simple-dftd3 1.7"], "r²SCAN+rVV10": {"core_hours": 754.06}, "rev-vdW-DF2": {"core_hours": 44.21}, "optB88-vdW": {"core_hours": 45.06}, "HSE06-D3(BJ)": {"core_hours": 17.21, "card_hours": 0.1}, "ωB97M-V": {"core_hours": 39.68, "card_hours": 0.11}, "searches, and other runs": {"core_hours": 284.33, "card_hours": 0.15}}}